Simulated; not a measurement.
{"series": "Al(C2H5)I2* → AlI2* + C2H5*, on the clean faces of conductors", "what_changes": "the face", "about": "These values are gathered from the members' own records, and the series may have further members that aren't given here. A pair of members is compared in the methods that have both. The methods disagree on it if two put it in opposite orders, each by more than any stated margin, and it's otherwise too close to tell if one is within that margin. Signs are counted likewise. A percentage is null where the mean size is within the margin. Agreement between methods doesn't show that they're right.", "quantities": [{"quantity": "the reaction's energy, in eV", "methods_and_checks": ["Plane-wave PAW DFT. rev-vdW-DF2 made the structures and vibrations, from starts that learned potentials proposed, and r²SCAN+rVV10, optB88-vdW and RPBE are single points on those structures. optB88-vdW is close kin to rev-vdW-DF2, so their agreement shows little, and RPBE has no dispersion, so it binds large fragments too weakly. A star marks what is adsorbed. Each fragment is alone in its cell on a clean face, where a film that grows is crowded and rough. Energies are electronic, with no zero-point energy unless they say so. Against 9 binding energies of H, O and small molecules on Ru, Rh and Ir, derived from measurements, the mean absolute error was 0.33 eV (29% of the mean size) in rev-vdW-DF2, 0.49 (43%) in r²SCAN+rVV10, 0.33 (29%) in optB88-vdW and 0.29 (25%) in RPBE. In rev-vdW-DF2, all of them were too strong. RPBE's error is mostly that of NH₃ and two alkanes, which it binds too weakly or not at all. In rev-vdW-DF2, 7 differences between them of over 0.2 eV (0.61 on average) were 25% off, and 100% had the right sign. So rev-vdW-DF2 missed our pass mark (0.2 eV and 25%, with differences under 50% off and 85% right in sign). Trends between faces are barely tested. No measured case had a halogen, a precursor or a large ligand, or was on Mo or a compound. In all 26 whole reactions that were checked against tabulated enthalpies (of metal halides, carbonyls and RuO₄), all four methods put the way from the gaseous precursor to the film too far uphill, by a mean 1.6 to 1.9 eV a molecule (47% to 57% of the mean size). Their spread doesn't show this error, and how it's shared among the steps is unknown."], "members": [{"member": "Al₃Sc(111)", "rev-vdW-DF2": 0.46, "r²SCAN+rVV10": 0.42, "optB88-vdW": 0.51, "RPBE": 0.56}, {"member": "Al₃Ta(110)", "rev-vdW-DF2": 0.45, "r²SCAN+rVV10": 0.51, "optB88-vdW": 0.44, "RPBE": 0.27}, {"member": "Al₃Ti(110)", "rev-vdW-DF2": 0.21, "r²SCAN+rVV10": 0.25, "optB88-vdW": 0.21, "RPBE": 0.06}, {"member": "D0₂₃-ZrAl₃(110)", "rev-vdW-DF2": 0.11, "r²SCAN+rVV10": 0.14, "optB88-vdW": 0.12, "RPBE": -0.02}, {"member": "γ-TiAl(110)", "rev-vdW-DF2": 0.15, "r²SCAN+rVV10": 0.18, "optB88-vdW": 0.15, "RPBE": 0.05}, {"member": "η₂-CuAl(001)", "rev-vdW-DF2": 0.09, "r²SCAN+rVV10": 0.16, "optB88-vdW": 0.1, "RPBE": 0.22}, {"member": "θ-CuAl₂(001)", "rev-vdW-DF2": 0.09, "r²SCAN+rVV10": 0.07, "optB88-vdW": 0.05, "RPBE": 0.13}, {"member": "θ-CuAl₂(101)", "rev-vdW-DF2": 0.31, "r²SCAN+rVV10": 0.27, "optB88-vdW": 0.31, "RPBE": 0.2}], "agreement": {"margin": 0.05, "all methods but RPBE": {"on_each_member's_sign": {"agree": 7, "disagree": 0, "too_close_to_tell": 1}, "on_each_pair's_order": {"agree": 21, "disagree": 1, "too_close_to_tell": 6}}, "all methods": {"on_each_member's_sign": {"agree": 5, "disagree": 0, "too_close_to_tell": 3}, "on_each_pair's_order": {"agree": 15, "disagree": 6, "too_close_to_tell": 7}}, "r²SCAN+rVV10 against rev-vdW-DF2": {"on_each_member's_sign": {"agree": 8, "disagree": 0}, "on_each_pair's_order": {"agree": 21, "disagree": 0, "too_close_to_tell": 7}, "mean_difference": 0.0163, "mean_absolute_difference_as_percent_of_the_mean_size": 17.6, "mean_absolute_difference_in_changes_between_members_as_percent_of_their_mean_size": 28.7}, "optB88-vdW against rev-vdW-DF2": {"on_each_member's_sign": {"agree": 7, "disagree": 0, "too_close_to_tell": 1}, "on_each_pair's_order": {"agree": 22, "disagree": 0, "too_close_to_tell": 6}, "mean_difference": 0.0025, "mean_absolute_difference_as_percent_of_the_mean_size": 6.4, "mean_absolute_difference_in_changes_between_members_as_percent_of_their_mean_size": 15.0}, "RPBE against rev-vdW-DF2": {"on_each_member's_sign": {"agree": 6, "disagree": 0, "too_close_to_tell": 2}, "on_each_pair's_order": {"agree": 16, "disagree": 4, "too_close_to_tell": 8}, "mean_difference": -0.05, "mean_absolute_difference_as_percent_of_the_mean_size": 50.3, "mean_absolute_difference_in_changes_between_members_as_percent_of_their_mean_size": 78.0}}}, {"quantity": "the barrier, as the rise from the reactants to the highest of them, the top and the products, in eV", "methods_and_checks": ["Plane-wave PAW DFT. rev-vdW-DF2 made the structures and vibrations, from starts that learned potentials proposed, and r²SCAN+rVV10, optB88-vdW and RPBE are single points on those structures. optB88-vdW is close kin to rev-vdW-DF2, so their agreement shows little, and RPBE has no dispersion, so it binds large fragments too weakly. A star marks what is adsorbed. Each fragment is alone in its cell on a clean face, where a film that grows is crowded and rough. Energies are electronic, with no zero-point energy unless they say so. Against 15 barriers of small molecules on Ru, Rh, Ir and NiAl, derived from measurements (three are those of functionals that match molecular beams, one of them RPBE), the mean absolute error was 0.41 eV (46% of the mean size) in rev-vdW-DF2, 0.50 (55%) in r²SCAN+rVV10, 0.35 (39%) in optB88-vdW and 0.16 (18%) in RPBE. On average rev-vdW-DF2 put the 7 from the gas 0.56 eV (77%) too low, the 5 splittings on the surface 0.29 eV (31%) too low and the 3 recombinations 0.28 eV (22%) too high. In rev-vdW-DF2, 29 differences between them of over 0.2 eV (0.87 on average) were 58% off, and 86% had the right sign. So rev-vdW-DF2 missed our pass mark (0.2 eV and 25%, with differences under 50% off and 85% right in sign). RPBE met it. Trends between faces are barely tested. No measured case had a halogen, a precursor or a large ligand, or was on Mo or a silicide. In all 26 whole reactions that were checked against tabulated enthalpies (of metal halides, carbonyls and RuO₄), all four methods put the way from the gaseous precursor to the film too far uphill, by a mean 1.6 to 1.9 eV a molecule (47% to 57% of the mean size). Their spread doesn't show this error, and how it's shared among the steps is unknown."], "members": [{"member": "Al₃Sc(111)", "rev-vdW-DF2": 1.11, "r²SCAN+rVV10": 1.12, "optB88-vdW": 1.13, "RPBE": 1.21}, {"member": "Al₃Ta(110)", "r²SCAN+rVV10": 0.72, "optB88-vdW": 0.77, "RPBE": 0.75}, {"member": "Al₃Ti(110)", "rev-vdW-DF2": 0.32, "r²SCAN+rVV10": 0.3, "optB88-vdW": 0.36, "RPBE": 0.39}, {"member": "D0₂₃-ZrAl₃(110)", "note": "On a rigid slab the saddle has no imaginary mode, so its lowest one is left out of the rates.", "rev-vdW-DF2": 0.23, "r²SCAN+rVV10": 0.25, "optB88-vdW": 0.25, "RPBE": 0.29}, {"member": "γ-TiAl(110)", "note": "On a rigid slab the saddle has no imaginary mode, so its lowest one is left out of the rates.", "rev-vdW-DF2": 0.24, "r²SCAN+rVV10": 0.23, "optB88-vdW": 0.26, "RPBE": 0.33}, {"member": "η₂-CuAl(001)", "rev-vdW-DF2": 0.56, "r²SCAN+rVV10": 0.57, "optB88-vdW": 0.56, "RPBE": 0.62}, {"member": "θ-CuAl₂(001)", "rev-vdW-DF2": 0.68, "r²SCAN+rVV10": 0.54, "optB88-vdW": 0.79, "RPBE": 0.92}, {"member": "θ-CuAl₂(101)", "rev-vdW-DF2": 0.64, "r²SCAN+rVV10": 0.66, "optB88-vdW": 0.64, "RPBE": 0.77}]}]}